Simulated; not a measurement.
{"material": "Fm-3m Co₂MnSi(111) on P6₃/mmc Ti₂AlN(0001)", "family": "joints between two conductors", "design": {"substrate": "Ti2AlN", "film": "Co2MnSi", "fit": 1}, "method": "One abrupt interface between two stoichiometric slabs in vacuum, at 0 K, with the film strained to the substrate. Indices are on the axes of each space group's standard setting. Each crystal was relaxed beforehand in r²SCAN+rVV10 in VASP. The learned potential PET-MAD ranked its faces and endings, and with D3 chose the arrangement, and but for magnetic metals and some other magnets set the film's thinning and inner displacements and each slab's far face, which DFT holds as they are. r²SCAN+rVV10 in our DFT code (PAW, 480 eV, dipole correction) relaxed up to 6 Å on each side of the interface, and the same atoms of each slab alone, for up to three pairs of endings. The values are those of the pair with the highest work of separation less the cost of its two cuts, which is the potential's less what the bare slabs gain in DFT.", "check_against_measurements": {"summary": "The works were compared with published values for 30 pairs. The 6 pairs of solid elements, whose values rest on estimated surface energies, were 0.27 J/m² off (root mean square), but the 24 of a metal on a carbide, nitride or boride, mostly measured as liquid drops and then raised by 28% (the median by which the solid metals' calculated surface energies exceed their liquids' measured surface tensions), were 1.3 J/m² too high on average, and their differences hardly beat predicting none (1.15 against 1.26 J/m²). The work functions of 41 faces, nearly all of elements, were 0.31 eV off, and 0.11 eV too low on average. Works between other compounds, and the distance, are unchecked. About a fifth of the library was added after this comparison: most of its magnets, ordered alloys and semimetals, every crystal of over 24 atoms, and those with Pr, Nd or a noble gas.", "properties": {"work of separation": {"bar": "missed, with an error in a change of 1.18 J/m², against a bar of 0.45 and 1.44 for predicting no change", "least_change_taken_as_resolved": "1.45 J/m²"}, "contact potential": {"bar": "missed, with an error in a change of 0.41 eV, against a bar of 0.30 and 0.82 for predicting no change", "least_change_taken_as_resolved": "0.45 eV"}}}, "warnings": ["Nothing tests how far the two crystals would react in time, or whether this interface could be grown. Other faces, endings or oxygen contents can give very different values."], "substrate": {"formula": "Ti2AlN", "space_group": "P6_3/mmc", "lattice_lengths_A": [2.975, 2.975, 13.605], "face": "(0001)", "cells_in_the_ending": 1, "outer_planes_before_relaxing": "Ti, N at 1.2 Å, Ti at 2.3 Å", "on_the_relaxed_bare_face": "each element's outermost atom lies at a depth of 0.0 Å for Ti, 1.1 Å for N and 4.5 Å for Al", "bare_work_function_eV": 4.87}, "film": {"formula": "Co2MnSi", "space_group": "Fm-3m", "lattice_lengths_A": [5.573, 5.573, 5.573], "face": "(111)", "cells_in_the_ending": 1, "outer_planes_before_relaxing": "Co, Mn at 0.8 Å, Co at 1.6 Å, Si at 2.4 Å", "on_the_relaxed_bare_face": "each element's outermost atom lies at a depth of 0.0 Å for Co, 0.8 Å for Mn and 2.3 Å for Si", "note": "The lattice lengths are the unstrained crystal's, and the bare levels the strained film's.", "bare_work_function_eV": 3.92}, "fit": "4 cells of Co₂MnSi(111) on 7 of Ti₂AlN(0001), with [1-10] along [5-4-10], in 53.7 Å² and 120 atoms; the film is strained by −0.1% and −0.1% in the plane and +0.1% along its normal", "values": {"work_of_separation_J_per_m2": 4.88, "shortest_distance_across_A": 2.11, "contact_potential_eV": -0.96}, "standard_errors": {}, "definitions": {"work_of_separation_J_per_m2": "The energy to part the interface into two relaxed slabs, with the film still strained.", "shortest_distance_across_A": "The shortest distance between an atom of the substrate and one of the film.", "contact_potential_eV": "The film's work function less the substrate's, on the bare faces that join."}, "search": ["the learned potential PET-MAD, with D3's dispersion, relaxed 96 placings of 6 pairs of endings, and has a work of separation of 5.54 J/m² for this one", "Ti₂AlN ends, before relaxing and in one cell of its face, in Ti, N at 1.2 Å, Ti at 2.3 Å", "Co₂MnSi ends, before relaxing and in one cell of its face, in Co, Mn at 0.8 Å, Co at 1.6 Å, Si at 2.4 Å", "the potential has no spin, and was given Ni in place of Co", "in the search, ferromagnetic Co₂MnSi kept its bulk's structure throughout"], "other_endings": ["in the same DFT with Ti₂AlN ending in Al, Ti at 2.2 Å, which ranks 0.55 J/m² behind: contact potential −0.13 eV and work of separation 4.36 J/m², with a bare work function of 4.04 eV for Ti₂AlN and Co–Al nearest across (its joined cell's furthest atom, of Al, moved 1.14 Å; less sure, for an unsettled relaxation)", "in the same DFT with Co₂MnSi ending in Mn, Co at 0.8 Å, Si at 1.6 Å, Co at 2.4 Å, which ranks 1.06 J/m² behind: contact potential −0.74 eV and work of separation 3.73 J/m², with a bare work function of 4.13 eV for Co₂MnSi and Mn–Ti nearest across (its joined cell's furthest atom, of Ti, moved 0.26 Å; less sure, for an unsettled relaxation)"], "bonding": "shortest distance across 2.11 Å (Co–Ti, the film's atom first); contacts within 1.17 times their covalent radii and 0.7 Å of both atoms' shortest: Co–Ti 14.9 per nm² at 2.11–3.04 Å, Mn–Ti 11.2 per nm² at 2.64–2.85 Å", "structure": {"cell_A": [[-1.488, 7.73, 0.0], [-5.95, -5.153, 0.0], [0.0, 0.0, 38.4]], "symbols": "Al Ti N Ti Al Ti N Ti Al Ti N Ti Al Ti N Ti Al Ti N Ti Al Ti N Ti Al Ti N Ti Al Ti N Ti Al Ti N Ti Al Ti N Ti Al Ti N Ti Al Ti N Ti Al Ti N Ti Al Ti N Ti Si Co Mn Co Si Co Mn Co Si Co Mn Co Si Co Mn Co Si Co Mn Co Si Co Mn Co Si Co Mn Co Si Co Mn Co Si Co Mn Co Si Co Mn Co Si Co Mn Co Si Co Mn Co Si Co Mn Co Si Co Mn Co Si Co Mn Co Si Co Mn Co", "substrate_atoms": 56, "positions_from_the_learned_potential_A": [[-4.46, -0.86, 6.62], [-2.98, -1.72, 8.85], [-4.46, -2.58, 10.02], [-4.46, -0.86, 11.18], [-2.98, -1.72, 13.39], [-4.47, -0.85, 15.62], [-4.49, -2.54, 16.72], [-3.07, -1.71, 17.96], [-5.95, 1.71, 6.62], [-4.46, 0.86, 8.85], [-5.95, 0.0, 10.02], [-5.95, 1.72, 11.18], [-4.46, 0.86, 13.39], [-5.94, 1.68, 15.57], [-5.93, -0.02, 16.78], [-4.42, 0.93, 17.96], [-2.97, 1.71, 6.62], [-1.49, 0.86, 8.85], [-2.98, 0.0, 10.02], [-2.98, 1.72, 11.18], [-1.49, 0.86, 13.39], [-2.96, 1.72, 15.62], [-2.98, -0.0, 16.81], [-1.45, 0.78, 17.96], [-4.46, 4.29, 6.62], [-2.98, 3.43, 8.85], [-4.46, 2.58, 10.02], [-4.46, 4.29, 11.18], [-2.98, 3.44, 13.39], [-4.43, 4.31, 15.57], [-4.42, 2.58, 16.72], [-3.0, 3.52, 17.99], [-5.95, -3.44, 6.62], [-5.95, 3.43, 8.85], [-0.0, 0.0, 10.02], [-5.95, -3.44, 11.18], [-5.95, 3.44, 13.39], [-5.98, -3.43, 15.57], [-1.5, 7.69, 16.72], [-5.95, 3.43, 17.63], [-1.49, 4.29, 6.62], [-5.95, -1.72, 8.85], [-1.49, 2.58, 10.02], [-1.49, 4.29, 11.18], [-5.95, -1.72, 13.39], [-1.49, 4.29, 15.63], [-1.52, 2.57, 16.78], [-6.02, -1.78, 17.99], [-1.49, -0.86, 6.62], [-1.49, 6.01, 8.85], [-2.98, 5.15, 10.02], [-1.49, -0.86, 11.18], [-1.49, 6.01, 13.39], [-1.49, -0.88, 15.62], [-2.97, 5.18, 16.78], [-1.4, 5.99, 18.0], [-2.98, 6.01, 31.78], [-2.98, -0.0, 30.97], [-3.72, -2.15, 30.17], [-2.98, 6.01, 29.36], [-2.98, -0.0, 28.56], [-3.72, -2.15, 27.75], [-2.98, 6.01, 26.95], [-2.98, -0.0, 26.14], [-3.72, -2.15, 25.34], [-2.98, 6.01, 24.53], [-2.98, -0.0, 23.72], [-3.72, -2.15, 22.92], [-2.98, 6.01, 22.11], [-2.98, -0.0, 21.31], [-3.72, -2.15, 20.5], [-2.98, 6.01, 19.7], [-2.24, 2.14, 31.78], [-3.72, 3.86, 30.97], [-4.47, 1.71, 30.17], [-2.24, 2.14, 29.36], [-3.72, 3.86, 28.56], [-4.47, 1.71, 27.75], [-2.24, 2.14, 26.95], [-3.72, 3.86, 26.14], [-4.47, 1.71, 25.34], [-2.24, 2.14, 24.53], [-3.72, 3.86, 23.72], [-4.47, 1.71, 22.92], [-2.24, 2.14, 22.11], [-3.72, 3.86, 21.31], [-4.47, 1.71, 20.5], [-2.24, 2.14, 19.7], [-5.95, 3.43, 31.78], [-5.95, -2.58, 30.97], [-0.75, 0.43, 30.17], [-5.95, 3.43, 29.36], [-5.95, -2.58, 28.56], [-0.75, 0.43, 27.75], [-5.95, 3.43, 26.95], [-5.95, -2.58, 26.14], [-0.75, 0.43, 25.34], [-5.95, 3.43, 24.53], [-5.95, -2.58, 23.72], [-0.75, 0.43, 22.92], [-5.95, 3.43, 22.11], [-5.95, -2.58, 21.31], [-0.75, 0.43, 20.5], [-5.95, 3.43, 19.7], [-5.21, -0.43, 31.78], [-6.7, 1.28, 30.97], [-1.49, 4.29, 30.17], [-5.21, -0.43, 29.36], [-6.7, 1.28, 28.56], [-1.49, 4.29, 27.75], [-5.21, -0.43, 26.95], [-6.7, 1.28, 26.14], [-1.49, 4.29, 25.34], [-5.21, -0.43, 24.53], [-6.7, 1.28, 23.72], [-1.49, 4.29, 22.92], [-5.21, -0.43, 22.11], [-6.7, 1.28, 21.31], [-1.49, 4.29, 20.5], [-5.21, -0.43, 19.7]], "relaxed_positions_A": [[-4.46, -0.86, 6.62], [-2.98, -1.72, 8.85], [-4.46, -2.58, 10.02], [-4.46, -0.86, 11.18], [-2.98, -1.72, 13.39], [-4.48, -0.86, 15.63], [-4.49, -2.56, 16.75], [-3.0, -1.71, 17.95], [-5.95, 1.71, 6.62], [-4.46, 0.86, 8.85], [-5.95, 0.0, 10.02], [-5.95, 1.72, 11.18], [-4.46, 0.86, 13.39], [-5.95, 1.69, 15.61], [-5.94, -0.02, 16.8], [-4.44, 0.87, 17.95], [-2.97, 1.71, 6.62], [-1.49, 0.86, 8.85], [-2.98, 0.0, 10.02], [-2.98, 1.72, 11.18], [-1.49, 0.86, 13.39], [-2.97, 1.73, 15.63], [-2.98, 0.0, 16.81], [-1.49, 0.84, 17.95], [-4.46, 4.29, 6.62], [-2.98, 3.43, 8.85], [-4.46, 2.58, 10.02], [-4.46, 4.29, 11.18], [-2.98, 3.44, 13.39], [-4.44, 4.31, 15.61], [-4.43, 2.59, 16.75], [-3.01, 3.49, 18.07], [-5.95, -3.44, 6.62], [-5.95, 3.43, 8.85], [-0.0, 0.0, 10.02], [-5.95, -3.44, 11.18], [-5.95, 3.44, 13.39], [-5.97, -3.42, 15.61], [-1.5, 7.7, 16.75], [-5.95, 3.44, 17.76], [-1.49, 4.29, 6.62], [-5.95, -1.72, 8.85], [-1.49, 2.58, 10.02], [-1.49, 4.29, 11.18], [-5.95, -1.72, 13.39], [-1.49, 4.3, 15.68], [-1.51, 2.58, 16.8], [-5.98, -1.77, 18.07], [-1.49, -0.86, 6.62], [-1.49, 6.01, 8.85], [-2.98, 5.15, 10.02], [-1.49, -0.86, 11.18], [-1.49, 6.01, 13.39], [-1.48, -0.87, 15.63], [-2.96, 5.17, 16.8], [-1.43, 6.01, 18.07], [-2.98, 6.01, 31.72], [-2.98, 0.0, 30.92], [-3.72, -2.15, 30.11], [-2.98, 6.01, 29.31], [-2.98, 0.0, 28.5], [-3.72, -2.15, 27.7], [-2.98, 6.01, 26.89], [-2.98, 0.0, 26.08], [-3.72, -2.15, 25.28], [-2.98, 6.01, 24.47], [-2.98, 0.0, 23.66], [-3.73, -2.15, 22.87], [-2.97, 6.02, 22.1], [-2.98, 0.0, 21.23], [-3.79, -2.15, 20.42], [-3.05, 6.0, 19.8], [-2.24, 2.15, 31.72], [-3.72, 3.87, 30.92], [-4.47, 1.72, 30.11], [-2.24, 2.15, 29.31], [-3.72, 3.87, 28.5], [-4.47, 1.72, 27.7], [-2.24, 2.15, 26.89], [-3.72, 3.87, 26.08], [-4.47, 1.72, 25.28], [-2.24, 2.15, 24.47], [-3.72, 3.87, 23.66], [-4.47, 1.72, 22.87], [-2.25, 2.15, 22.1], [-3.72, 3.91, 21.24], [-4.43, 1.78, 20.42], [-2.19, 2.09, 19.8], [-5.96, 3.44, 31.72], [-5.96, -2.58, 30.92], [-0.75, 0.43, 30.11], [-5.96, 3.44, 29.31], [-5.96, -2.58, 28.5], [-0.75, 0.43, 27.7], [-5.96, 3.44, 26.89], [-5.96, -2.58, 26.08], [-0.75, 0.43, 25.28], [-5.96, 3.44, 24.48], [-5.96, -2.57, 23.66], [-0.75, 0.43, 22.87], [-5.96, 3.44, 22.15], [-6.0, -2.59, 21.24], [-0.71, 0.37, 20.43], [-5.96, 3.44, 19.87], [-5.21, -0.43, 31.72], [-6.7, 1.29, 30.92], [-1.49, 4.29, 30.11], [-5.21, -0.43, 29.31], [-6.7, 1.29, 28.5], [-1.49, 4.29, 27.7], [-5.21, -0.43, 26.89], [-6.7, 1.29, 26.08], [-1.49, 4.29, 25.28], [-5.21, -0.43, 24.47], [-6.7, 1.28, 23.66], [-1.49, 4.3, 22.84], [-5.21, -0.44, 22.1], [-6.66, 1.26, 21.24], [-1.49, 4.29, 20.34], [-5.19, -0.36, 19.8]], "largest_force_eV_per_A": 0.044}, "run_times": ["structure search with the learned potential PET-MAD and D3 (120 atoms): 176 s on 16 vCPUs (Intel Xeon).", "r²SCAN+rVV10 relaxation of a slab in our DFT code, 11 runs (56 to 120 atoms): 63 to 8,492 s each on 16 vCPUs (AMD EPYC, Intel Xeon).", "r²SCAN+rVV10 single point of a slab in our DFT code, 3 runs (120 atoms): 580 to 1,533 s each on 60 vCPUs (AMD EPYC, Intel Xeon).", "r²SCAN+rVV10 single point of a slab in our DFT code, 4 runs (56 to 64 atoms): 18 to 278 s each on 16 vCPUs (AMD EPYC)."]}